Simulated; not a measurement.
{"what": "Modifying a surface, as before an etch: added F, on TiN(111), with a full layer of O in the places of the next N", "coverage": "3 F atoms in the cell, which is 3.2 per nm², or 1/4 for each (1×1) cell of the unreconstructed face", "series": "The coverage changes, through 3, 6, 9, 12 and 18 in the cell.", "method": "Plane-wave PAW DFT in our DFT code, with a smooth cutoff centred on 570 eV, a shifted 3×3 mesh, a dipole correction, and Gaussian smearing of 0.2 eV, extrapolated to zero. Slabs and gases were relaxed in r²SCAN+rVV10. RPBE and rev-vdW-DF2 are single points on the r²SCAN+rVV10 structures and lattice, and of those only rev-vdW-DF2 has dispersion. The cell keeps the untreated lattice, so a modified layer can be strained. Energies have no zero-point, thermal or spin–orbit terms, and none is a barrier. Each slab's energy had a search for lower electronic states, spin-polarised ones included. Each gas is the lowest of a few shapes, in each functional's own lowest spin, which needn't be the measured ground state.", "starting_surface": "Ti₄₈N₃₆O₂₄, over 92.7 Å². The slab was cut from the bulk crystal, with 7 atomic layers, of which 4 are Ti. The lowest 3 are held at the bulk's places. A held layer of O covers its back. The full, ordered layer is an idealised ending.", "search": "Basin hopping with short anneals, on the learned potentials PET-MAD-XS and PET-MAD-S (1.6), which have no spin, tried 5,976 structures, with the added atoms on the surface, in its bonds and beneath it. The lowest structures with other added elements were also tried here, first on a learned potential. The surface's own atoms could move, but none was added or lost. A structure didn't count if a molecule had come off, if two like added atoms had bonded, if one lay among the held atoms, or if it stood over 6 Å above the starting top. DFT calculated 9 of them and relaxed 2, with PET-MAD-S choosing the optimiser's steps. DFT ranked them without spin, apart from the few that had a search for lower states, and then tried 7 of the others again with spin. The lowest in this cell needn't be the real surface's form, nor one that it can reach.", "known_errors": "This surface's values haven't been checked against measurements. On elemental metals, r²SCAN+rVV10 overbound 14 measured adatoms by a mean 12% of their bonds (0.41 eV), and RPBE erred by 5%. Against nine measured enthalpies of reactions among main-group gases, the bare electronic energies were off by a mean 2% (0.16 eV) in r²SCAN+rVV10, 8% in RPBE, 5% in rev-vdW-DF2 and 2% in HSE06. Against four of tungsten's fluorides, which also lack spin–orbit coupling, r²SCAN+rVV10 overbound by a mean 7% (0.9 eV). Removal energies haven't been checked against measurements, and aren't etch rates. They can jump by several eV between coverages, with how well the hole heals. Of about 1,600 whose remaining atoms another calculation also reached, a fifth were over 10% lower with the rest in its lowest known form. RPBE's removal energies can be far below the others'. In one test each on Si, TiN and HfO₂, relaxing the slabs in RPBE at its own volume raised them by 1, 5 and 19% (up to 0.65 eV), which closed under a fifth of that difference. A second search, twice as hard and from another seed, ended over 0.05 eV a cell above or below the first in 3 of 78 plain overlayers, and in 33 of 76 rebuilt layers. Those 33 differed by a median 3% of the mean reaction energy (0.04 eV), and four by over 10%. On the same structures and one k-point, VASP differed from our DFT code by a mean 0.7% in both 173 reaction energies (0.01 eV) and 100 removal energies (0.03 eV). Lower structures can still have been missed. A rebuilt layer's shift of levels depends on the structure that its search ended in, which all the methods share. In 76 such layers a second search moved it by a mean 22% (0.24 eV) in r²SCAN+rVV10, and by up to 2 eV, with a change of sign. It moved 78 plain overlayers' shifts by a mean 4%, and seven of those by 0.05 to 0.5 eV.", "lowest_structure_in_r²SCAN+rVV10": "Back bonds broken in the cell: 9. Added atoms that lie beneath a neighbour: 0. Atoms other than H, N, O, S and halogens that lie over 1.2 Å from the starting places that they best match: 3 Ti (up to 1.6 Å; 3 lifted by over 1.5 Å, and at most 1.6).", "reaction_energies_eV (negative is downhill)": [{"reaction": "1/2 F₂(g) → F(surface)", "mean_from_the_starting_surface": {"r²SCAN+rVV10": -4.17, "RPBE": -4.08, "rev-vdW-DF2": -3.92}, "methods_on_its_sign": "they agree"}, {"reaction": "F(g) → F(surface)", "mean_from_the_starting_surface": {"r²SCAN+rVV10": -5.03, "RPBE": -5.06, "rev-vdW-DF2": -5.1}, "methods_on_its_sign": "they agree"}, {"reaction": "HF(g) → F(surface) + 1/2 H₂(g)", "mean_from_the_starting_surface": {"r²SCAN+rVV10": -1.35, "RPBE": -1.39, "rev-vdW-DF2": -1.21}, "methods_on_its_sign": "they agree"}], "taking_off_an_atom": {"about": "The energy to take one atom of the surface into the gas, alone or with ligands from within 5 Å. PET-MAD-S ranked up to 12 unlike atoms that have enough within that reach, mostly with only their own and the nearest others, and DFT relaxed what the easiest of those left behind. That had no further search, so each value is an upper bound on its reaction's energy in this cell. A lone atom was taken from a modified site. Bonds and moves are net changes, since a like atom can drop into the hole. Only these products were tried.", "from_this_surface": [{"leaves_as": "TiF(g)", "its_unpaired_electrons_in_r²SCAN+rVV10": 3, "energy_eV": {"r²SCAN+rVV10": 7.94, "RPBE": 7.2, "rev-vdW-DF2": 8.2}, "methods_on_the_sign": "they agree", "bonds_cut": {"Ti–O": 3}, "its_ligands": "It had 1 of its 1 ligand already.", "atoms_tried": 2, "largest_move_of_the_rest_Å": 0.23}], "from_the_starting_surface": [{"leaves_as": "Ti(g)", "its_unpaired_electrons_in_r²SCAN+rVV10": 4, "energy_eV": {"r²SCAN+rVV10": 8.48, "RPBE": 7.78, "rev-vdW-DF2": 9.11}, "methods_on_the_sign": "they agree", "bonds_cut": {"Ti–N": 3, "Ti–O": 3}, "atoms_tried": 1, "largest_move_of_the_rest_Å": 0.24}]}, "the_modified_layer": {"about": "All in r²SCAN+rVV10, as means over each group. For the surface's own atoms, two numbers are the values before and after the modification. Bonds are judged by distance. A back bond joins two of the starting surface's atoms, other than H and terminal groups, and counts as broken once it's 25% longer or another atom has gone into it. ICOHP (more negative for a stronger covalent bond, and not a bond energy) and the bond order ICOBI come from our DFT code's own, still provisional projection, and compare only between bonds of the same elements. Bader's charges are left out where their basins are in doubt. Löwdin's depend on the projection, and show only trends.", "added_atoms": [{"atoms": "3 F, bonded to 1 Ti", "height_over_those_Å": 1.75, "Bader_charge_e": -0.61, "Löwdin_charge_e": -0.4, "F–Ti": {"length_Å": 1.753, "ICOHP_eV": -6.41, "ICOBI": 0.93}}], "lowest_and_highest_added_atom_over_the_starting_top_Å": [2.45, 2.45], "mean_distance_to_the_nearest_like_added_atom_Å": {"F": 5.97}, "the_surface's_atoms": [{"atoms": "3 lifted Ti, bonded to 1 F of the added atoms", "rise_Å": 1.63, "Bader_charge_e": [2.09, 2.31], "change_of_Löwdin_charge_e": 0.32, "back_bonds_an_atom": {"before": 6.0, "kept": 3.0, "broken": 3.0}, "kept_back_bonds": {"to": "O", "length_Å": [1.957, 1.835], "ICOHP_eV": [-4.21, -5.66], "ICOBI": [0.599, 0.906]}}], "broken_back_bonds_in_the_cell": 9}, "levels_eV": {"work_function_before_and_after": {"r²SCAN+rVV10": [5.63, 5.88], "RPBE": [5.37, 5.67], "rev-vdW-DF2": [5.81, 6.06]}, "its_change": {"r²SCAN+rVV10": 0.25, "RPBE": 0.3, "rev-vdW-DF2": 0.25}}, "other_structures": {"others_that_r²SCAN+rVV10_relaxed_to_within_0.01_to_0.2_eV_a_cell": 0}, "structure": {"about": "Relaxed in r²SCAN+rVV10, in Cartesian Å, and without its 60 deepest atoms.", "cell": [[10.347, 0.0, 0.0], [-5.174, 8.961, 0.0], [0.0, 0.0, 29.0]], "added": ["F 3.45 2.99 13.68", "F -1.72 5.98 13.68", "F 8.62 0.00 13.68"], "others": ["Ti -1.72 5.98 11.93", "Ti 3.45 2.99 11.93", "Ti 8.62 0.00 11.93", "O -2.59 7.47 11.31", "O 2.59 4.48 11.31", "O 7.76 1.50 11.31", "O 2.59 1.49 11.31", "O 2.59 7.47 11.31", "O 7.76 4.48 11.31", "O 0.00 5.98 11.30", "O 5.18 2.99 11.30", "O 0.00 0.00 11.30", "O 0.00 2.99 11.23", "O 5.17 0.00 11.23", "O 5.17 5.98 11.23", "Ti 6.02 7.44 10.22", "Ti 0.84 4.45 10.22", "Ti 6.02 1.46 10.22", "Ti 0.84 1.53 10.22", "Ti 0.84 7.50 10.22", "Ti 6.02 4.51 10.22", "Ti -1.69 2.99 10.22", "Ti 3.49 0.00 10.22", "Ti 3.49 5.98 10.22", "N 1.73 0.00 9.07", "N 1.73 5.98 9.07", "N 6.90 2.99 9.07", "N -0.83 4.42 9.00", "N 4.35 1.43 9.00", "N 4.35 7.41 9.00", "N 1.66 2.99 9.00", "N 6.83 0.00 9.00", "N 6.83 5.98 9.00", "N 4.35 4.54 9.00", "N -0.83 7.53 9.00", "N -0.83 1.55 9.00", "Ti 10.32 0.00 7.88", "Ti -0.02 5.98 7.88", "Ti 5.15 2.99 7.88", "Ti -2.57 7.45 7.88", "Ti 2.60 4.46 7.88", "Ti 7.77 1.47 7.88", "Ti -2.57 4.50 7.88", "Ti 2.60 1.52 7.88", "Ti 2.60 7.49 7.88", "Ti 0.00 2.99 7.72", "Ti 5.17 0.00 7.72", "Ti 5.17 5.98 7.72"]}, "run_times": ["r²SCAN+rVV10 relaxation of the starting surface in our DFT code, with other functionals' single points (108 atoms): 2,402 s on 16 vCPUs (AMD EPYC).", "r²SCAN+rVV10 relaxations of a gas in our DFT code, with other functionals' single points, 6 runs (1 to 2 atoms): 29 to 1,892 s each on 8 vCPUs (AMD EPYC).", "relaxations with the treatment undone, on the learned potential PET-MAD-S (1.6): 28 s on 32 vCPUs (Intel Xeon).", "r²SCAN+rVV10 relaxations of the surfaces that products leave behind, in our DFT code, with other functionals' single points, 3 runs (107 to 109 atoms): 1,193 to 1,578 s each on 32 vCPUs (AMD EPYC 9755, Intel Xeon).", "basin hopping on the learned potentials PET-MAD-XS and PET-MAD-S (1.6), 2 runs (111 atoms): 1,142 to 1,474 s each on 16 vCPUs (AMD EPYC).", "r²SCAN+rVV10 relaxations of a coverage's candidates in our DFT code, with other functionals' single points, 2 runs (111 atoms): 1,527 to 3,164 s each on 32 vCPUs (AMD EPYC 9755, Intel Xeon).", "relaxations with a learned potential, and not DFT (111 atoms): 1 s on one shared H100."]}